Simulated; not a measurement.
{"formula": "Mg7Al13", "space_group": "P-3m1", "property": "relaxed structure and formation energy", "method": {"name": "r²SCAN", "program": "dft", "known_error": "On alloys and other crystals with few anions or none in our tests, it missed measured formation enthalpies by 0.05 eV per atom and volumes by 1.5% on average. Its competing phases and elements may have used any of our builds. Put on one zero, their energies agreed within 0.13 meV per atom in nine of ten, but about one magnetic run in fifty ended in another state."}, "notes": ["A learned potential took the relaxation's first steps, and DFT finished it. No distortion of lower symmetry was looked for, except any that an order of spins or orbitals brings, so the crystal may be unstable against one.", "The hull is built from a list of measured and predicted phases of these elements, in the same method. Most of those were relaxed by a learned potential and then loosely by DFT, which in a few left the potential's cell as it was.", "The states at the Fermi level are averaged over about 0.1 eV.", "A label such as Mg1 counts that element's sites, in the structure's order.", "The formation energy is relative to hcp Mg and fcc Al.", "Our list of phases has no other structure of this formula, so none was compared."], "structure": {"cell": {"a": 5.357, "c": 15.173}, "sites": [["Mg", "1a", 0, 0, 0], ["Mg", "2c", 0, 0, 0.3933], ["Mg", "2d", "1/3", "2/3", 0.1177], ["Mg", "2d", "1/3", "2/3", 0.3221], ["Al", "2d", "1/3", "2/3", 0.6481], ["Al", "2d", "1/3", "2/3", 0.9375], ["Al", "3f", 0.5, 0, 0.5], ["Al", "6i", 0.1635, 0.8365, 0.7919]], "relaxed_in": "r²SCAN", "before_relaxation": {"source": "a guess, made by putting other elements into another crystal's structure, and relaxing or resizing it with learned potentials", "space_group": "P-3m1", "cell": {"a": 5.347, "c": 15.13}, "sites": [["Mg", "1a", 0, 0, 0], ["Mg", "2c", 0, 0, 0.3937], ["Mg", "2d", "1/3", "2/3", 0.118], ["Mg", "2d", "1/3", "2/3", 0.323], ["Al", "2d", "1/3", "2/3", 0.6474], ["Al", "2d", "1/3", "2/3", 0.9375], ["Al", "3f", 0.5, 0, 0.5], ["Al", "6i", 0.1632, 0.8368, 0.791]]}}, "values": {"formation_energy_eV_per_atom": 0.023, "energy_above_hull_meV_per_atom": 35, "cohesive_energy_eV_per_atom": 2.91, "band_gap_eV": 0.0, "states_at_fermi_level_per_eV_per_atom": 0.31, "unenhanced_sommerfeld_coefficient_mJ_per_K2_per_mol_of_atoms": 0.74, "density_g_per_cm3": 2.29, "volume_Å3_per_atom": 18.86, "magnetic_order": "none", "dimensions_of_bonding": 3, "is_polar": false, "nearest_neighbours_Å": {"Al–Al": 2.63, "Mg–Al": 2.73, "Mg–Mg": 3.1}, "neighbours": {"Mg1": "12 Al (6 at 3.24 and 6 at 3.50 Å) and 6 Mg at 3.57 Å", "Mg2": "12 Al (6 at 3.13, 3 at 3.16 and 3 at 3.19 Å) and 4 Mg (1 at 3.24 and 3 at 3.28 Å)", "Mg3": "10 Al (1 at 2.73, 6 at 3.01 and 3 at 3.20 Å) and 4 Mg (1 at 3.10 and 3 at 3.57 Å)", "Mg4": "4 Mg (1 at 3.10 and 3 at 3.28 Å) and 12 Al (3 at 3.11, 3 at 3.13 and 6 at 3.19 Å)", "Al1, Al3 and Al4": "6 Al at 2.63 to 2.73 Å and 6 Mg at 3.01 to 3.50 Å [icosahedron]", "Al2": "3 Al at 2.71 Å and 7 Mg (1 at 2.73, 3 at 3.20 and 3 at 3.24 Å)"}, "lowest_mixture_of_other_formulas": [{"formula": "MgAl2", "space_group": "P6_3/mmc", "share_of_atoms": 0.938, "formation_energy_eV_per_atom": -0.012, "structure_is_from": "the Materials Project"}, {"formula": "Mg3Al2", "space_group": "P4_132", "share_of_atoms": 0.062, "formation_energy_eV_per_atom": -0.018, "structure_is_from": "OQMD"}], "energy_above_that_mixture_meV_per_atom": 35}, "notes_on_the_results": {"notes": ["The relaxed crystal is itself among the listed phases, one built by analogy with a form of Ba₇Al₁₃.", "No moments survive from a start with parallel spins."]}, "run_times": {"relaxation_and_ground_state": ["The learned potential PET-MAD, first guess at the structure, which DFT may not use (20 atoms): 11 s on 4 vCPUs (Intel Xeon).", "r²SCAN single point, 2 runs (20 atoms): 11 s (144 k-points, light settings) and 15 s (36 k-points, spin-polarised) on 4 vCPUs (AMD EPYC).", "r²SCAN single point (20 atoms, 144 k-points, spin-polarised, light settings): 10 s on 16 vCPUs (AMD EPYC).", "r²SCAN relaxation, 2 runs (20 atoms): 9 s (144 k-points, 5 steps) and 12 s (243 k-points, 4 steps) on 16 vCPUs (AMD EPYC).", "r²SCAN single point with band energies (20 atoms, 144 k-points, bands at 69 k-points): 10 s on 16 vCPUs (AMD EPYC).", "Together these used 13 vCPU-minutes."]}}